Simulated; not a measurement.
{"formula": "CuRh2S4", "space_group": "Fd-3m", "property": "magnetic order and moments", "units": {"net spin moment": "μB per formula unit"}, "notes": ["The measured volume is a single paper's, mostly at room temperature, and other papers' can differ from it by 1 or 2%.", "A ground state's magnetic order is among collinear orders.", "A ground state's net spin moment is of the spins alone.", "A hybrid's magnetic order is among a few collinear orders from r²SCAN's search.", "The starting structure is a measured one from the Crystallography Open Database, with 14 atoms in the primitive cell.", "Each ground state has the lowest of a few collinear magnetic orders, which needn't be the real crystal's.", "A method without structure_from relaxed the crystal itself. Its time sums all of its runs on this crystal, with any search of magnetic orders. A method with structure_from starts from that ground state, whose runs its time leaves out, and so does one with relaxed_again_from, which then relaxes the crystal by its own method. Runs on elements and free atoms, which many crystals share, are mostly left out too. Machines differ, so like runs' times can differ severalfold. K-points are counted before symmetry."], "calculated": {"the local density approximation": [{"method": "LDA", "program": "our DFT code", "values": {"magnetic order": "none", "net spin moment": 0.0}, "volume_above_measured_percent": -4.6, "vCPU_hours": 0.36, "longest_run": "Our DFT code, LDA single point (28 atoms, 108 k-points, spin-polarised, light settings): 31 s on 16 vCPUs (AMD EPYC)"}], "GGAs": [{"method": "AM05", "program": "VASP 6.6.1", "values": {"magnetic order": "none", "net spin moment": 0.0}, "volume_above_measured_percent": -2.0}, {"method": "BLYP", "program": "our DFT code", "values": {"magnetic order": "none", "net spin moment": 0.0}, "volume_above_measured_percent": 9.0, "vCPU_hours": 0.35, "longest_run": "Our DFT code, BLYP single point (28 atoms, 64 k-points, spin-polarised, light settings): 54 s on 4 vCPUs (AMD EPYC)"}, {"method": "PBE", "program": "our DFT code", "values": {"magnetic order": "none", "net spin moment": 0.0}, "volume_above_measured_percent": 2.3, "vCPU_hours": 0.14, "longest_run": "Our DFT code, PBE single point (28 atoms, 64 k-points, spin-polarised, light settings): 25 s on 4 vCPUs (AMD EPYC)"}, {"method": "PBEsol", "program": "our DFT code", "values": {"magnetic order": "none", "net spin moment": 0.0}, "volume_above_measured_percent": -2.2, "vCPU_hours": 0.06, "longest_run": "Our DFT code, PBEsol single point with band energies (14 atoms, 6×6×6 k-mesh, bands at 45 k-points): 12 s on 4 vCPUs (AMD EPYC)"}, {"method": "revPBE", "program": "our DFT code", "values": {"magnetic order": "none", "net spin moment": 0.0}, "volume_above_measured_percent": 4.4, "vCPU_hours": 0.28, "longest_run": "Our DFT code, revPBE single point (28 atoms, 64 k-points, spin-polarised, light settings): 52 s on 4 vCPUs (AMD EPYC)"}, {"method": "RPBE", "program": "our DFT code", "values": {"magnetic order": "none", "net spin moment": 0.0}, "volume_above_measured_percent": 5.2, "vCPU_hours": 0.42, "longest_run": "Our DFT code, RPBE single point (28 atoms, 64 k-points, spin-polarised, light settings): 54 s on 4 vCPUs (AMD EPYC)"}], "GGAs with dispersion forces": [{"method": "BEEF-vdW", "program": "VASP 6.6.1", "values": {"magnetic order": "none", "net spin moment": 0.0}, "volume_above_measured_percent": 4.4}, {"method": "optB86b-vdW", "program": "VASP 6.6.1", "values": {"magnetic order": "none", "net spin moment": 0.0}, "volume_above_measured_percent": 0.6}, {"method": "optB88-vdW", "program": "VASP 6.6.1", "values": {"magnetic order": "none", "net spin moment": 0.0}, "volume_above_measured_percent": 2.8}, {"method": "PBE+D3", "program": "our DFT code", "values": {"magnetic order": "none", "net spin moment": 0.0}, "volume_above_measured_percent": -1.3, "vCPU_hours": 0.059, "longest_run": "Our DFT code, PBE+D3 single point with band energies (14 atoms, 6×6×6 k-mesh, bands at 45 k-points): 12 s on 4 vCPUs (AMD EPYC)"}, {"method": "rev-vdW-DF2", "program": "VASP 6.6.1", "values": {"magnetic order": "none", "net spin moment": 0.0}, "volume_above_measured_percent": 0.9}, {"method": "revPBE+D3", "program": "our DFT code", "values": {"magnetic order": "none", "net spin moment": 0.0}, "volume_above_measured_percent": -2.9, "vCPU_hours": 0.07, "longest_run": "Our DFT code, revPBE+D3 relaxation (14 atoms, 6×6×6 k-mesh, 5 steps): 14 s on 4 vCPUs (AMD EPYC)"}, {"method": "rVV10", "program": "VASP 6.6.1", "values": {"magnetic order": "none", "net spin moment": 0.0}, "volume_above_measured_percent": 4.8}, {"method": "vdW-DF-cx", "program": "VASP 6.6.1", "values": {"magnetic order": "none", "net spin moment": 0.0}, "volume_above_measured_percent": -1.0}, {"method": "vdW-DF2", "program": "VASP 6.6.1", "values": {"magnetic order": "none", "net spin moment": 0.0}, "volume_above_measured_percent": 12.5}, {"method": "vdW-DF3-opt2", "program": "VASP 6.6.1", "values": {"magnetic order": "none", "net spin moment": 0.0}, "volume_above_measured_percent": 0.4}], "meta-GGAs": [{"method": "LAK", "program": "VASP 6.6.1", "values": {"magnetic order": "none", "net spin moment": 0.0}, "volume_above_measured_percent": 5.9}, {"method": "MS2", "program": "VASP 6.6.1", "values": {"magnetic order": "none", "net spin moment": 0.0}, "volume_above_measured_percent": 0.8}, {"method": "OFR2", "program": "VASP 6.6.1", "values": {"magnetic order": "none", "net spin moment": 0.0}, "volume_above_measured_percent": -0.7}, {"method": "revTPSS", "program": "VASP 6.6.1", "values": {"magnetic order": "none", "net spin moment": 0.0}, "volume_above_measured_percent": 0.0}, {"method": "r²SCAN", "program": "our DFT code", "values": {"magnetic order": "none", "net spin moment": 0.0}, "volume_above_measured_percent": 0.4, "vCPU_hours": 0.23, "H100_GPU_hours": 0.00084, "longest_run": "Our DFT code, r²SCAN relaxation (14 atoms, 6×6×6 k-mesh, 4 steps): 22 s on 4 vCPUs (Intel Xeon Platinum 8259CL)"}, {"method": "r²SCAN", "program": "VASP 6.6.1", "values": {"magnetic order": "none", "net spin moment": 0.0}, "volume_above_measured_percent": 0.5}, {"method": "r²SCAN+D3", "program": "our DFT code", "values": {"magnetic order": "none", "net spin moment": 0.0}, "volume_above_measured_percent": -1.2, "vCPU_hours": 0.23, "longest_run": "Our DFT code, r²SCAN+D3 single point (14 atoms, 4×4×4 k-mesh, spin-polarised): 13 s on 4 vCPUs (AMD EPYC)"}, {"method": "r²SCAN+D4", "program": "our DFT code", "values": {"magnetic order": "none", "net spin moment": 0.0}, "volume_above_measured_percent": -0.8, "vCPU_hours": 0.28, "longest_run": "Our DFT code, r²SCAN+D4 single point (28 atoms, 108 k-points, spin-polarised, light settings): 22 s on 16 vCPUs (Intel Xeon)"}, {"method": "r²SCAN+rVV10", "program": "our DFT code", "values": {"magnetic order": "none", "net spin moment": 0.0}, "volume_above_measured_percent": -0.7, "vCPU_hours": 0.33, "longest_run": "Our DFT code, r²SCAN+rVV10 single point (28 atoms, 108 k-points, spin-polarised, light settings): 19 s on 16 vCPUs (AMD EPYC)"}, {"method": "SCAN", "program": "VASP 6.6.1", "values": {"magnetic order": "none", "net spin moment": 0.0}, "volume_above_measured_percent": -0.1}], "hybrid functionals": [{"method": "B3LYP", "program": "our DFT code", "values": {"magnetic order": "none", "net spin moment": 0.0}, "volume_above_measured_percent": 5.8, "vCPU_hours": 3.0, "H100_GPU_hours": 0.00084, "longest_run": "Our DFT code, B3LYP relaxation (14 atoms, 4×4×4 k-mesh, 5 steps): 4.2 min on 16 vCPUs (Intel Xeon)"}, {"method": "HSE06", "program": "our DFT code", "qualified_as": {"magnetic order": "with moments that are too faint to trust"}, "values": {"magnetic order": "ferromagnetic", "net spin moment": 0.71}, "volume_above_measured_percent": 0.2, "vCPU_hours": 3.7, "H100_GPU_hours": 0.00084, "longest_run": "Our DFT code, HSE06 relaxation (14 atoms, 4×4×4 k-mesh, spin-polarised, 4 steps): 4.6 min on 16 vCPUs (Intel Xeon 6975P-C)"}, {"method": "HSE06+D3", "program": "our DFT code", "qualified_as": {"magnetic order": "with moments that are too faint to trust"}, "values": {"magnetic order": "ferromagnetic", "net spin moment": 0.71}, "volume_above_measured_percent": -3.5, "vCPU_hours": 3.7, "longest_run": "Our DFT code, HSE06+D3 relaxation (14 atoms, 4×4×4 k-mesh, spin-polarised, 4 steps): 5.0 min on 16 vCPUs (AMD EPYC)"}, {"method": "HSEsol", "program": "our DFT code", "qualified_as": {"magnetic order": "with moments that are too faint to trust"}, "values": {"magnetic order": "ferromagnetic", "net spin moment": 0.71}, "volume_above_measured_percent": -2.6, "vCPU_hours": 3.9, "H100_GPU_hours": 0.00084, "longest_run": "Our DFT code, HSEsol single point (14 atoms, 4×4×4 k-mesh, spin-polarised): 3.4 min on 16 vCPUs (AMD EPYC)"}, {"method": "PBE0", "program": "our DFT code", "values": {"magnetic order": "none", "net spin moment": 0.0}, "volume_above_measured_percent": 0.2, "vCPU_hours": 3.2, "H100_GPU_hours": 0.00084, "longest_run": "Our DFT code, PBE0 single point (14 atoms, 4×4×4 k-mesh, spin-polarised): 4.2 min on 16 vCPUs (Intel Xeon)"}, {"method": "r²SCAN0", "program": "our DFT code", "values": {"magnetic order": "none", "net spin moment": 0.0}, "volume_above_measured_percent": -0.7, "vCPU_hours": 2.7, "H100_GPU_hours": 0.00084, "longest_run": "Our DFT code, r²SCAN0 single point (14 atoms, 4×4×4 k-mesh, spin-polarised): 2.4 min on 16 vCPUs (AMD EPYC)"}, {"method": "r²SCANh", "program": "our DFT code", "qualified_as": {"magnetic order": "with moments that are too faint to trust"}, "values": {"magnetic order": "ferromagnetic", "net spin moment": 0.7}, "volume_above_measured_percent": -0.1, "vCPU_hours": 4.6, "H100_GPU_hours": 0.00084, "longest_run": "Our DFT code, r²SCANh relaxation (14 atoms, 4×4×4 k-mesh, spin-polarised, 3 steps): 5.8 min on 16 vCPUs (AMD EPYC)"}]}}